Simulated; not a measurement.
{"material": "Fdd2 Y₃Ge₅(001) on P6₃/mmc Ru(10-10)", "family": "joints between two conductors", "design": {"substrate": "Ru", "film": "Y3Ge5", "fit": 1}, "method": "One abrupt interface between two stoichiometric slabs in vacuum, at 0 K, with the film strained to the substrate. Indices are on the axes of each space group's standard setting. Each crystal was relaxed beforehand in r²SCAN+rVV10 in VASP. The learned potential PET-MAD ranked its faces and endings, and with D3 chose the arrangement, and but for magnetic metals and some other magnets set the film's thinning and inner displacements and each slab's far face, which DFT holds as they are. r²SCAN+rVV10 in our DFT code (PAW, 480 eV, dipole correction) relaxed up to 6 Å on each side of the interface, and the same atoms of each slab alone, for up to three pairs of endings. The values are those of the pair with the highest work of separation less the cost of its two cuts, which is the potential's less what the bare slabs gain in DFT.", "check_against_measurements": {"summary": "The works were compared with published values for 30 pairs. The 6 pairs of solid elements, whose values rest on estimated surface energies, were 0.27 J/m² off (root mean square), but the 24 of a metal on a carbide, nitride or boride, mostly measured as liquid drops and then raised by 28% (the median by which the solid metals' calculated surface energies exceed their liquids' measured surface tensions), were 1.3 J/m² too high on average, and their differences hardly beat predicting none (1.15 against 1.26 J/m²). The work functions of 41 faces, nearly all of elements, were 0.31 eV off, and 0.11 eV too low on average. Works between other compounds, and the distance, are unchecked. About a fifth of the library was added after this comparison: most of its magnets, ordered alloys and semimetals, every crystal of over 24 atoms, and those with Pr, Nd or a noble gas.", "properties": {"work of separation": {"bar": "missed, with an error in a change of 1.18 J/m², against a bar of 0.45 and 1.44 for predicting no change", "least_change_taken_as_resolved": "1.45 J/m²"}, "contact potential": {"bar": "missed, with an error in a change of 0.41 eV, against a bar of 0.30 and 0.82 for predicting no change", "least_change_taken_as_resolved": "0.45 eV"}}}, "warnings": ["Nothing tests how far the two crystals would react in time, or whether this interface could be grown. Other faces, endings or oxygen contents can give very different values."], "caution": "Some of these results are doubtful; see the notes after them.", "substrate": {"formula": "Ru", "space_group": "P6_3/mmc", "lattice_lengths_A": [2.699, 2.699, 4.267], "face": "(10-10)", "cells_in_the_ending": 1, "outer_planes_before_relaxing": "Ru, Ru at 0.8 Å, Ru at 2.3 Å", "bare_work_function_eV": 4.89}, "film": {"formula": "Y3Ge5", "space_group": "Fdd2", "lattice_lengths_A": [5.744, 17.311, 13.691], "face": "(001)", "cells_in_the_ending": 1, "outer_planes_before_relaxing": "Ge₂, Ge at 0.5 Å, Y₃ at 1.4 Å, Ge₂ at 2.5 Å", "on_the_relaxed_bare_face": "each element's outermost atom lies at a depth of 0.0 Å for Ge and 1.2 Å for Y", "note": "The lattice lengths are the unstrained crystal's, and the bare levels the strained film's.", "bare_work_function_eV": 4.41}, "fit": "2 cells of Y₃Ge₅(001) on 9 of Ru(10-10), with [1-10] along [1-21-1], in 103.7 Å² and 154 atoms; the film is strained by +4.8% and −0.6% in the plane and −1.1% along its normal", "values": {"work_of_separation_J_per_m2": 3.88, "shortest_distance_across_A": 2.41, "contact_potential_eV": -0.49}, "standard_errors": {}, "definitions": {"work_of_separation_J_per_m2": "The energy to part the interface into two relaxed slabs, with the film still strained.", "shortest_distance_across_A": "The shortest distance between an atom of the substrate and one of the film.", "contact_potential_eV": "The film's work function less the substrate's, on the bare faces that join."}, "search": ["the learned potential PET-MAD, with D3's dispersion, relaxed 32 placings, and has a work of separation of 3.75 J/m² for this one", "Ru ends, before relaxing and in one cell of its face, in Ru, Ru at 0.8 Å, Ru at 2.3 Å", "Y₃Ge₅ ends, before relaxing and in one cell of its face, in Ge₂, Ge at 0.5 Å, Y₃ at 1.4 Å, Ge₂ at 2.5 Å"], "other_endings": [], "bonding": "shortest distance across 2.41 Å (Ge–Ru, the film's atom first); contacts within 1.17 times their covalent radii and 0.7 Å of both atoms' shortest: Ge–Ru 23.2 per nm² at 2.41–2.90 Å, Y–Ru 8.7 per nm² at 2.68–3.03 Å", "structure": {"cell_A": [[8.097, 4.267, 0.0], [-8.097, 8.534, 0.0], [0.0, 0.0, 38.4]], "symbols": "Ru Ru Ru Ru Ru Ru Ru Ru Ru Ru Ru Ru Ru Ru Ru Ru Ru Ru Ru Ru Ru Ru Ru Ru Ru Ru Ru Ru Ru Ru Ru Ru Ru Ru Ru Ru Ru Ru Ru Ru Ru Ru Ru Ru Ru Ru Ru Ru Ru Ru Ru Ru Ru Ru Ru Ru Ru Ru Ru Ru Ru Ru Ru Ru Ru Ru Ru Ru Ru Ru Ru Ru Ru Ru Ru Ru Ru Ru Ru Ru Ru Ru Ru Ru Ru Ru Ru Ru Ru Ru Ge Ge Y Y Y Ge Ge Ge Ge Ge Y Y Y Ge Ge Ge Ge Ge Y Y Y Ge Ge Ge Ge Ge Y Y Y Ge Ge Ge Ge Ge Y Y Y Ge Ge Ge Ge Ge Y Y Y Ge Ge Ge Ge Ge Y Y Y Ge Ge Ge Ge Ge Y Y Y Ge Ge Ge", "substrate_atoms": 90, "positions_from_the_learned_potential_A": [[5.4, 3.2, 7.23], [-4.05, 9.6, 7.89], [4.05, 3.2, 9.41], [-5.4, 9.6, 10.18], [5.4, 3.2, 11.77], [-4.05, 9.6, 12.52], [4.05, 3.2, 14.04], [-5.4, 9.6, 14.82], [5.35, 3.2, 16.33], [-4.05, 9.58, 17.1], [0.0, 7.46, 7.23], [-1.35, 5.33, 7.89], [-1.35, 7.47, 9.41], [-2.7, 5.33, 10.18], [-0.0, 7.47, 11.77], [-1.34, 5.33, 12.54], [-1.33, 7.47, 14.12], [-2.69, 5.33, 14.82], [0.0, 7.46, 16.49], [-1.41, 5.31, 17.3], [0.0, 11.73, 7.23], [-1.35, 9.6, 7.89], [-1.35, 11.73, 9.41], [-2.7, 9.6, 10.18], [-0.0, 11.73, 11.77], [-1.34, 9.6, 12.55], [-1.33, 11.73, 14.13], [-2.69, 9.6, 14.83], [0.01, 11.73, 16.49], [-1.41, 9.6, 17.29], [2.7, 3.2, 7.23], [1.35, 1.06, 7.89], [1.35, 3.2, 9.41], [-0.0, 1.06, 10.18], [2.7, 3.2, 11.77], [1.34, 1.07, 12.55], [1.33, 3.2, 14.13], [0.0, 1.07, 14.94], [2.75, 3.2, 16.33], [1.42, 1.05, 17.27], [2.7, 7.46, 7.23], [1.35, 5.33, 7.89], [1.35, 7.47, 9.41], [-0.0, 5.33, 10.18], [2.7, 7.47, 11.77], [1.34, 5.33, 12.55], [1.33, 7.47, 14.12], [0.0, 5.33, 14.94], [2.75, 7.47, 16.33], [1.42, 5.33, 17.29], [-5.4, 7.46, 7.23], [1.35, 9.6, 7.89], [-6.75, 7.47, 9.41], [-0.0, 9.6, 10.18], [-5.4, 7.47, 11.77], [1.34, 9.6, 12.55], [-6.77, 7.47, 14.12], [0.0, 9.6, 14.94], [-5.37, 7.46, 16.32], [1.42, 9.62, 17.29], [-2.7, 3.2, 7.23], [4.05, 5.33, 7.89], [4.05, 7.47, 9.41], [2.7, 5.33, 10.18], [-2.7, 3.2, 11.77], [4.05, 5.33, 12.52], [4.05, 7.47, 14.04], [2.7, 5.33, 14.82], [-2.72, 3.2, 16.33], [4.06, 5.34, 17.1], [-2.7, 7.46, 7.23], [-4.05, 5.33, 7.89], [-4.05, 7.47, 9.41], [2.7, 9.6, 10.18], [-2.7, 7.47, 11.77], [-4.05, 5.33, 12.52], [-4.04, 7.47, 14.04], [2.69, 9.6, 14.82], [-2.74, 7.46, 16.33], [-4.05, 5.33, 17.08], [0.0, 3.2, 7.23], [6.75, 5.33, 7.89], [-1.35, 3.2, 9.41], [5.4, 5.33, 10.18], [-0.0, 3.2, 11.77], [6.76, 5.33, 12.55], [-1.33, 3.2, 14.12], [5.41, 5.33, 14.82], [-0.0, 3.2, 16.49], [6.69, 5.35, 17.28], [3.97, 7.37, 31.17], [0.12, 3.29, 31.17], [6.14, 5.46, 30.13], [-2.06, 5.21, 30.13], [2.04, 5.33, 29.93], [4.07, 3.19, 29.26], [4.06, 7.63, 28.76], [0.03, 3.03, 28.76], [-0.1, 5.37, 27.72], [4.19, 5.28, 27.72], [2.07, 3.17, 26.63], [2.02, 7.48, 26.63], [-2.01, 3.2, 26.54], [0.02, 1.07, 25.8], [0.52, 5.3, 25.25], [3.57, 5.35, 25.24], [6.06, 5.27, 24.32], [-1.98, 5.39, 24.31], [4.01, 7.52, 23.29], [0.07, 3.14, 23.28], [4.07, 3.19, 23.2], [2.04, 5.32, 22.32], [6.07, 5.94, 21.88], [-2.01, 4.72, 21.88], [2.03, 3.13, 21.0], [2.11, 7.51, 21.0], [0.04, 5.33, 19.92], [4.03, 5.32, 19.84], [0.01, 1.06, 19.87], [-1.95, 3.19, 18.69], [1.75, 3.19, 18.53], [1.73, 7.47, 18.54], [-0.08, 11.64, 31.17], [-3.93, 7.56, 31.17], [2.09, 9.72, 30.13], [-6.11, 9.48, 30.13], [-2.01, 9.6, 29.93], [0.02, 7.46, 29.26], [0.01, 11.9, 28.76], [-4.02, 7.29, 28.76], [-4.15, 9.63, 27.72], [0.14, 9.55, 27.72], [-1.98, 7.44, 26.63], [6.07, 3.22, 26.63], [-6.06, 7.46, 26.54], [-4.03, 5.33, 25.8], [-3.53, 9.57, 25.25], [-0.48, 9.62, 25.24], [2.01, 9.54, 24.32], [2.07, 1.13, 24.31], [-0.03, 11.79, 23.28], [-3.99, 7.41, 23.28], [0.02, 7.46, 23.19], [-2.0, 9.6, 22.32], [2.05, 10.17, 21.89], [-6.04, 9.01, 21.87], [-2.07, 7.42, 21.0], [6.11, 3.26, 21.01], [-3.98, 9.61, 19.84], [-0.01, 9.6, 19.91], [-4.03, 5.33, 19.79], [-6.13, 7.48, 18.68], [-1.71, 7.46, 18.54], [-1.74, 11.74, 18.54]], "relaxed_positions_A": [[5.4, 3.2, 7.23], [-4.05, 9.6, 7.89], [4.05, 3.2, 9.41], [-5.4, 9.6, 10.18], [5.4, 3.2, 11.77], [-4.05, 9.6, 12.52], [4.05, 3.2, 14.05], [-5.39, 9.6, 14.83], [5.35, 3.2, 16.31], [-4.06, 9.59, 17.15], [0.0, 7.46, 7.23], [-1.35, 5.33, 7.89], [-1.35, 7.47, 9.41], [-2.7, 5.33, 10.18], [-0.0, 7.47, 11.77], [-1.34, 5.33, 12.55], [-1.34, 7.47, 14.13], [-2.7, 5.33, 14.84], [0.0, 7.47, 16.43], [-1.4, 5.32, 17.26], [0.0, 11.73, 7.23], [-1.35, 9.6, 7.89], [-1.35, 11.73, 9.41], [-2.7, 9.6, 10.18], [-0.0, 11.73, 11.77], [-1.34, 9.6, 12.55], [-1.34, 11.73, 14.14], [-2.71, 9.6, 14.84], [0.02, 11.73, 16.45], [-1.38, 9.61, 17.27], [2.7, 3.2, 7.23], [1.35, 1.06, 7.89], [1.35, 3.2, 9.41], [-0.0, 1.06, 10.18], [2.7, 3.2, 11.77], [1.34, 1.06, 12.55], [1.33, 3.2, 14.13], [-0.0, 1.07, 14.94], [2.74, 3.2, 16.31], [1.39, 1.07, 17.25], [2.7, 7.46, 7.23], [1.35, 5.33, 7.89], [1.35, 7.47, 9.41], [-0.0, 5.33, 10.18], [2.7, 7.47, 11.77], [1.34, 5.33, 12.55], [1.33, 7.47, 14.13], [-0.0, 5.33, 14.94], [2.74, 7.46, 16.33], [1.38, 5.32, 17.27], [-5.4, 7.46, 7.23], [1.35, 9.6, 7.89], [-6.75, 7.47, 9.41], [-0.0, 9.6, 10.18], [-5.4, 7.47, 11.77], [1.34, 9.6, 12.55], [-6.76, 7.47, 14.14], [0.0, 9.6, 14.94], [-5.37, 7.47, 16.34], [1.4, 9.61, 17.26], [-2.7, 3.2, 7.23], [4.05, 5.33, 7.89], [4.05, 7.47, 9.41], [2.7, 5.33, 10.18], [-2.7, 3.2, 11.77], [4.05, 5.33, 12.52], [4.04, 7.47, 14.06], [2.71, 5.33, 14.84], [-2.73, 3.19, 16.34], [4.06, 5.34, 17.15], [-2.7, 7.46, 7.23], [-4.05, 5.33, 7.89], [-4.05, 7.47, 9.41], [2.7, 9.6, 10.18], [-2.7, 7.47, 11.77], [-4.05, 5.33, 12.52], [-4.04, 7.47, 14.06], [2.7, 9.6, 14.83], [-2.74, 7.47, 16.33], [-4.05, 5.33, 17.11], [0.0, 3.2, 7.23], [6.75, 5.33, 7.89], [-1.35, 3.2, 9.41], [5.4, 5.33, 10.18], [-0.0, 3.2, 11.77], [6.75, 5.33, 12.55], [-1.34, 3.2, 14.14], [5.39, 5.33, 14.83], [-0.02, 3.2, 16.45], [6.71, 5.33, 17.25], [3.96, 7.37, 31.2], [0.11, 3.29, 31.21], [6.13, 5.46, 30.16], [-2.07, 5.21, 30.16], [2.04, 5.33, 29.96], [4.06, 3.19, 29.29], [4.05, 7.63, 28.79], [0.02, 3.03, 28.79], [-0.11, 5.37, 27.75], [4.18, 5.28, 27.75], [2.06, 3.17, 26.66], [2.01, 7.48, 26.66], [-2.02, 3.2, 26.57], [0.01, 1.07, 25.84], [0.51, 5.3, 25.28], [3.56, 5.35, 25.28], [6.05, 5.27, 24.35], [-1.98, 5.39, 24.34], [4.01, 7.53, 23.32], [0.06, 3.13, 23.32], [4.06, 3.2, 23.22], [2.03, 5.33, 22.4], [6.06, 5.91, 21.9], [-2.02, 4.76, 21.9], [2.01, 3.14, 21.04], [2.11, 7.5, 21.03], [0.04, 5.33, 19.93], [4.0, 5.31, 19.87], [0.01, 1.07, 19.86], [-1.89, 3.19, 18.65], [1.85, 3.19, 18.54], [1.76, 7.47, 18.54], [-0.09, 11.64, 31.2], [-3.94, 7.56, 31.21], [2.08, 9.72, 30.16], [-6.12, 9.48, 30.16], [-2.01, 9.6, 29.96], [0.01, 7.46, 29.29], [0.0, 11.9, 28.79], [-4.03, 7.29, 28.79], [-4.16, 9.63, 27.75], [0.14, 9.55, 27.75], [-1.99, 7.44, 26.66], [6.06, 3.22, 26.66], [-6.07, 7.46, 26.57], [-4.04, 5.33, 25.84], [-3.54, 9.57, 25.28], [-0.49, 9.62, 25.28], [2.0, 9.54, 24.35], [2.07, 1.13, 24.34], [-0.03, 11.8, 23.32], [-4.0, 7.4, 23.32], [0.01, 7.46, 23.22], [-2.01, 9.6, 22.4], [2.04, 10.15, 21.91], [-6.04, 9.02, 21.9], [-2.08, 7.43, 21.03], [6.12, 3.25, 21.05], [-3.97, 9.62, 19.87], [-0.03, 9.6, 19.92], [-4.04, 5.33, 19.78], [-6.19, 7.47, 18.65], [-1.75, 7.46, 18.54], [-1.84, 11.74, 18.54]], "largest_force_eV_per_A": 0.079}, "notes_on_the_results": {"warnings": ["Alone, the slab of Y₃Ge₅ has rearranged, moving an atom of Ge by 1.3 Å. Its bare levels are that slab's, and the work is measured against it."]}, "run_times": ["structure search with the learned potential PET-MAD and D3 (154 atoms): 206 s on 16 vCPUs (AMD EPYC).", "r²SCAN+rVV10 relaxation of a slab in our DFT code, 3 runs (64 to 154 atoms): 41 to 300 s each on 16 vCPUs (AMD EPYC).", "r²SCAN+rVV10 single point of a slab in our DFT code (154 atoms): 239 s on 60 vCPUs (AMD EPYC).", "r²SCAN+rVV10 single point of a slab in our DFT code, 2 runs (64 to 90 atoms): 56 to 110 s each on 16 vCPUs (AMD EPYC)."]}